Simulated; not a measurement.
{"formula": "Cu2SiS3", "space_group": "Fdd2", "property": "spin–orbit splittings at the band edges", "method": {"name": "r²SCAN with spin–orbit coupling", "program": "dft", "known_error": "In our tests on 11 semiconductors with no atom heavier than tellurium, r²SCAN's split-off energies were typically 5% under the measured ones (in Carrier and Wei, arXiv:cond-mat/0403409), while its gaps are usually too narrow, and its spin splittings have had only one test against measurement (Sakano et al., arXiv:1205.3005)."}, "notes": ["The bands, and so the gap, were made self-consistent with spin–orbit coupling, with no atom moved.", "The remaining notes are on the crystal's structure and ground state.", "r²SCAN puts Cu's and Ag's filled d levels too high, so such a compound's gap is typically 0.6 to 1.1 eV too narrow, and can close."], "structure": {"cell": {"a": 7.361, "b": 22.199, "c": 10.246}, "sites": [["Cu", "8a", 0, 0, 0], ["Cu", "8a", 0, 0, 0.4956], ["Cu", "16b", 0.0045, 0.1707, 0.4965], ["Si", "16b", 0.0182, 0.3338, 0.4975], ["S", "16b", 0.0034, 0.2429, 0.8784], ["S", "16b", 0.0082, 0.0852, 0.3734], ["S", "16b", 0.0122, 0.4145, 0.368]], "relaxed_in": "r²SCAN", "starting_structure": "a calculated one from the Alexandria database"}, "values": {"r²SCAN_gap_without_the_coupling_eV": 1.32, "r²SCAN_gap_with_the_coupling_eV": 1.31, "valence_top_at": "Γ", "conduction_bottom_at": "Γ", "valence_spin_splitting_meV": 0, "valence_spin_splitting_coefficient_α_eV_Å": 0.06, "conduction_spin_splitting_meV": 0, "conduction_spin_splitting_coefficient_α_eV_Å": "under 0.05"}, "measured": ["Measured on Cu2SiS3 (phase not stated): band gap 2.56 eV.", "Measured on Cu2SiS3 (Cc): band gap 2.56 eV (powder)."], "ground_state": {"method": "r²SCAN", "program": "dft", "energy_above_hull_meV_per_atom": 10, "magnetic_order": "none"}, "notes_on_the_results": {"notes": ["Without the coupling, neither edge is a threefold level that lies clear of the other bands, so no split-off energy is given.", "Spins at the valence edge: the band's two branches lie within 1 meV of each other. Near Γ they part by 2αk, with a linear coefficient α of 0.06 eV Å along [0 1 0], under 0.05 along [1 0 0], and next to nothing at right angles to both. The spins keep mostly to one axis, along [1 0 0]. Their component along it makes up 92% of their squared length, with each direction of k weighted by its splitting squared. Rashba's pattern makes up 77% of the spins' squared length, with the same weights.", "Spins at the conduction edge: the band's two branches lie within 1 meV of each other. Near Γ they have no splitting that is linear in k, or one with a coefficient under 0.05 eV Å. The fit gives about 0.021, which is too small to be resolved here."]}, "run_times": {"this_property": ["r²SCAN+SOC single point with band energies (24 atoms, 24 k-points, with a search for the band edges over many further k-points): 1.7 min on 16 vCPUs (AMD EPYC)."]}}